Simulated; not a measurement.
{"formula": "Ti3Zn2Al2", "space_group": "Cmmm", "property": "magnetic moments under pressure", "method": {"name": "r²SCAN, from cells of slightly less and more volume with the shape and atoms relaxed, at 0 K", "program": "dft", "known_error": "In our tests of r²SCAN on three strongly magnetic metals, the net moment's fall with pressure was within 12% of the measured one in two of them, but three times too small in YFe₂, and in 29 crystals whose d ln m/d ln V was 1 or more, another meta-GGA found no magnetic order in half, and typically differed by a factor of two in the rest."}, "notes": ["The remaining notes are on the crystal's structure and ground state.", "r²SCAN can give a metal moments that are too large, or that the real one lacks, and can choose the wrong order."], "caution": "The crystal's structure or ground state is in some doubt; see the notes after the results.", "structure": {"cell": {"a": 4.156, "b": 18.433, "c": 2.841}, "sites": [["Ti", "2a", 0, 0, 0], ["Ti", "4i", 0, 0.1512, 0], ["Zn", "4j", 0, 0.2847, 0.5], ["Al", "4j", 0, 0.4241, 0.5]], "relaxed_in": "r²SCAN", "starting_structure": "a calculated one from the Alexandria database"}, "values": {"log_moment_slope_with_log_volume": 2.51, "hydrostatic_bulk_modulus_GPa": 118}, "ground_state": {"method": "r²SCAN", "program": "dft", "energy_above_hull_meV_per_atom": 13, "magnetic_order": "antiferromagnetic", "kind_of_order_is_decided_in_this_method": false}, "notes_on_the_results": {"notes": ["With 2% less and more volume (steps of 0.02 in ln V), and the shape and atoms relaxed, in the same magnetic order, the pressure changes by +2.46 and −2.26 GPa, which is a bulk modulus of 118 GPa. Each 1% of volume changes a by 0.30%, b by 0.33% and c by 0.38%.", "The integral of the spin density's size, which is 0.22 μB per atom, changes by −4.90% when squeezed and by +5.13% when stretched, so d ln m/d ln V is 2.51.", "The remaining notes are on the crystal's structure and ground state.", "The magnetic order is undecided, since the lowest states are too close to rank with confidence."]}, "run_times": {"this_property": ["r²SCAN relaxation in a fixed cell, 7 runs (14 atoms, 420 k-points, spin-polarised): from 28 s (1 step) to 48 s (4 steps) on 16 vCPUs (AMD EPYC), summing to 4.5 min."]}}